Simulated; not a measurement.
{"formula": "Hf2Rh9Sn", "space_group": "P4/mmm", "property": "optical response and colour of a metal", "method": {"name": "r²SCAN", "program": "dft", "known_error": "In our tests on 21 metals, its reflectance near 633 nm missed the measured one by 4 percentage points in the median, but by 19 to 28 in copper, TiN and AuAl₂, and in an earlier test by 38 in VN."}, "notes": ["The spectrum is that of independent particles, without local fields or spin–orbit coupling. The free electrons' damping isn't calculated, but taken as 0.1 eV. The transitions between bands are smeared by 0.1 eV, and their lifetimes, which would smooth peaks and dips, are left out.", "A reflectance is a flat surface's at normal incidence, and the colour is that of its mirror reflection in daylight. They and ε are means over polarisations. The film is free-standing and has that mean ε, and the sunlight is AM1.5G. The sphere is far smaller than the wavelength, and a value for a range is a mean over photon energy. The dip is the lowest clear local minimum from 390 to 750 nm, and its place is only rough.", "The lowest plasmon is taken as the first energy at which ε₁ rises through zero with an ε₂ under 2, or under 5 if that zero is sharp. The strongest peak of energy loss can lie far higher. Over 8 eV ε₁ often grazes zero, so the plasmon can be many eV wide, and another zero could have counted. Its energy hasn't been tested against measurement."], "values": {"unscreened_plasma_energy_of_free_electrons_eV": 4.65, "least_unscreened_plasma_energy_over_polarisations_eV": 3.88, "polarisation_of_plasmon_and_onset": "across c", "lowest_plasmon_eV": 10.43, "interband_onset_eV": null, "reflectance_percent": {"450 nm": 56, "550 nm": 55, "633 nm": 69, "650 nm": 70}, "permittivity_at_633_nm": {"ε1": -14, "ε2": 23}, "dip_in_reflectance": {"wavelength_nm": 510, "reflectance_percent": 51}, "interband_ε2": {"0.5 eV": 81, "0.75 eV": 57, "1 eV": 59, "1.25 eV": 49, "1.5 eV": 42, "2 eV": 20, "3 eV": 20, "5 eV": 10}, "plasmonic_quality_−ε1/ε2_at_633_nm": 0.6, "colour_CIELAB": {"L*": 80, "a*": 10, "b*": 2, "C*": 10}, "sunlight_absorbed_by_an_opaque_piece_percent": 35, "daylight_through_a_10_nm_film_percent": 24, "width_of_hyperbolic_range_eV": 0.0, "absorption_of_a_small_sphere_in_water_um2_per_um3": {"400 to 700 nm": 12, "700 to 1350 nm": 3.1}, "mean_interband_ε2_from_800_to_2500_nm": 55}, "structure": {"cell": {"a": 3.924, "c": 11.734}, "sites": [["Hf", "2g", 0, 0, 0.3326], ["Rh", "1c", 0.5, 0.5, 0], ["Rh", "2e", 0, 0.5, 0.5], ["Rh", "2h", 0.5, 0.5, 0.3342], ["Rh", "4i", 0, 0.5, 0.1676], ["Sn", "1a", 0, 0, 0]], "relaxed_in": "r²SCAN", "starting_structure": "a guess, made by putting other elements into another crystal's structure, and relaxing or resizing it with learned potentials"}, "ground_state": {"method": "r²SCAN", "program": "dft", "energy_above_hull_meV_per_atom": 2, "magnetic_order": "none"}, "notes_on_the_results": {"notes": ["The free electrons' plasma energy is 4.65 eV (5.0 across c and 3.9 along c). The plasmon is given for light polarised across c, where the crystal conducts best. That polarisation's ε₁ first rises through zero at 2.40 eV, but with an ε₂ of 16 that is too damped to count as a plasmon. The lowest zero that is sharp, or has little loss, is the plasmon at 10.43 eV.", "Up to 8 eV, the mean ε₂ of the transitions between bands has a local peak of 22 at 2.8 eV. For light polarised across c, the ε₂ of the transitions between bands is already over 1 at 0.3 eV, the lowest energy that is looked at, so no onset is given. A clear window, in which it stays under 1 just above the plasmon, is looked for only where the plasmon lies under 5 eV.", "At 633 nm, depending on the polarisation, it reflects 68% across c and 71% along c, a contrast of 3 points.", "Between 0.5 and 5 eV, a small sphere of it in water absorbs with its most prominent peak at 2.30 eV, where its cross-section for each volume is 15 μm² per μm³ and ε is −2.8 + 16i for the polarisation that absorbs most. By 5 eV that cross-section has risen further, to 50. The sphere's plasmon needs ε₁ near −3.5 and a small ε₂.", "From 2.53 eV to 2.84 eV, ε₁ is negative for one polarisation and positive for another, and that is the widest of several such stretches. But to count as hyperbolic it has to be larger in size than ε₂ in both, and no such range is 0.05 eV wide. Within that stretch it comes nearest at 2.68 eV, where ε is 3.2 + 22i across c and −3.6 + 23i along c."]}, "run_times": {"this_property": ["r²SCAN single point with independent-particle optics (12 atoms, 324 k-points, 162-point k-mesh for the optics, 224 bands, k·p interpolation between the k-points): 4.2 min on 4 vCPUs (Intel Xeon)."]}}